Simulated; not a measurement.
{"material": "NiZn on GaSb(110)", "family": "metallic compounds on III–V and II–VI semiconductors", "design": {"semiconductor": "GaSb", "face": "(110)", "contact": "NiZn"}, "name": "NiZn on GaSb(110)", "semiconductor": "GaSb", "semiconductor_face": "(110)", "contact": "NiZn", "contact_structure": "relaxed from COD 1538139", "contact_space_group": "P4/mmm", "spin": "none, so any magnetic order is left out", "terminating_element": null, "segregated_element": null, "method": "Periodic cells of alternating semiconductor and contact, each with two interfaces and its own orientation of the contact, which takes the strain. The learned potential PET-MAD chose each cell's endings and arrangement. Our DFT code then relaxed all but the semiconductor's middle in r²SCAN (PAW, 480 eV). A barrier joins r²SCAN's Fermi level to the bulk's HSE06 band edges through the electrostatic potential in that middle, with spin–orbit coupling in the valence edge. It and the interface energy are means of the cell's two interfaces. The interface energy is against the bulk semiconductor and the strained contact, whose strain energy is the learned potential's, at the chemical potentials given, which are in the middle of any range that is left free, and against the pure element for any added atoms. That with no reservoir has each cell at the potentials that favour it least, of those that the two crystals allow. A relaxation has settled once its forces are under 0.12 eV/Å and the next step promises under 0.03 eV, or once they are under 0.35 eV/Å and two steps have gained under 0.03 eV.", "check_against_measurements": {"summary": "This method failed its comparison with measurements on such contacts. Against 47 published barriers of cleanly laid contacts on III–V crystals, nearly all pure metals and two on an antimony-covered face, it was 0.30 eV off (root mean square), and 0.19 eV too low on average. The difference between two contacts on one crystal was 0.22 eV off, which is worse than the 0.17 eV of predicting none, though the difference between two semiconductors under one metal did beat that. These compounds, the ordered alloys and interface energies are unchecked. So these values are this method's, and aren't known to be a real contact's.", "properties": {}}, "notes": ["every interface is clean and at 0 K; the search lets the outer 3 to 4 Å of each crystal mix, which for a reactive metal can take up most or all of the contact, as that may be only 11 Å thick", "the search is short and can miss the lowest arrangement, and the barriers have no image lowering or band bending", "the k-mesh is shifted to leave out the zone's centre, so states at a band's very edge aren't sampled; a negative barrier means that the Fermi level lies in the band, and its size is rough", "VASP supplied the band edges' small steps from the k-mesh to the true extrema, and the spin–orbit shift"], "caution": "Some of these results are doubtful; see the notes after them.", "electron_barrier_eV": 0.34, "hole_barrier_eV": 0.19, "hse06_band_gap_eV": 0.54, "interface_energy_J_per_m2": 0.83, "interface_energy_with_no_reservoir_J_per_m2": 1.05, "values_are": "means over the cells", "cells_without_a_result": 0, "barrier_standard_error_eV": 0.1, "barrier_standard_error_is": "from these cells' scatter", "chemical_potentials_against_the_elements_eV": {"Ga": -0.23, "Sb": -0.23, "Ni": -0.25, "Zn": -0.25}, "cells": [{"contact_face": "(100)", "contact_strains_percent": [-3.3, -4.1], "area_angstrom2": 79.8, "formula": "Ga36Ni50Sb36Zn44", "electron_barrier_eV": 0.12, "hole_barrier_eV": 0.41, "interface_energy_J_per_m2": 0.72, "k_mesh": [4, 2, 1], "largest_force_eV_per_angstrom": 0.026, "relaxation_settled": true, "thickest_mixed_layer_angstrom": 0.0, "contact_atoms": 94, "contact_atoms_over_3.6_angstrom_from_the_semiconductors": 58, "structure_from_the_learned_potential": {"lattice_angstrom": [[0.0, 6.132, 0.0], [-13.008, 0.0, 0.0], [2.162, -3.082, 38.968]], "species": ["Ni", "Ni", "Ni", "Ni", "Ni", "Ni", "Ni", "Ni", "Ni", "Ni", "Zn", "Zn", "Zn", "Zn", "Zn", "Zn", "Zn", "Zn", "Zn", "Zn", "Ni", "Ni", "Ni", "Ni", "Ni", "Ni", "Ni", "Ni", "Ni", "Ni", "Zn", "Ga", "Ga", "Ga", "Zn", "Sb", "Sb", "Sb", "Sb", "Sb", "Sb", "Ga", "Ga", "Ga", "Ga", "Ga", "Sb", "Sb", "Sb", "Ga", "Sb", "Sb", "Sb", "Ga", "Ga", "Ga", "Sb", "Sb", "Sb", "Ga", "Ga", "Ga", "Sb", "Sb", "Sb", "Ga", "Ga", "Ga", "Sb", "Sb", "Sb", "Ga", "Ga", "Ga", "Sb", "Sb", "Sb", "Ga", "Ga", "Ga", "Sb", "Sb", "Sb", "Ga", "Ga", "Ga", "Ga", "Sb", "Sb", "Sb", "Ga", "Ga", "Ga", "Ga", "Ga", "Sb", "Sb", "Sb", "Sb", "Sb", "Sb", "Zn", "Ga", "Ga", "Ga", "Zn", "Ni", "Ni", "Ni", "Ni", "Ni", "Ni", "Ni", "Ni", "Ni", "Ni", "Zn", "Zn", "Zn", "Zn", "Zn", "Zn", "Zn", "Zn", "Zn", "Zn", "Ni", "Ni", "Ni", "Ni", "Ni", "Ni", "Ni", "Ni", "Ni", "Ni", "Zn", "Zn", "Zn", "Zn", "Zn", "Zn", "Zn", "Zn", "Zn", "Zn", "Ni", "Ni", "Ni", "Ni", "Ni", "Ni", "Ni", "Ni", "Ni", "Ni", "Zn", "Zn", "Zn", "Zn", "Zn", "Zn", "Zn", "Zn", "Zn", "Zn"], "cartesian_positions_angstrom": [[-9.582, 3.619, -16.681], [-12.192, 3.616, -16.677], [-9.582, 0.538, -16.673], [-12.192, 0.542, -16.67], [-6.973, 3.637, -16.659], [-4.383, 3.624, -16.654], [-4.383, 0.538, -16.652], [-1.785, 3.63, -16.657], [-1.784, 0.531, -16.653], [-6.973, 0.522, -16.652], [-10.888, 2.08, -15.312], [-5.685, 2.083, -15.279], [-3.072, 2.084, -15.269], [-8.296, 5.139, -15.258], [-0.464, 5.141, -15.255], [-8.27, 2.083, -15.264], [-10.887, 5.14, -15.245], [-0.498, 2.082, -15.244], [-3.116, 5.147, -15.22], [-5.641, 5.144, -15.178], [-6.999, 3.612, -13.828], [-9.566, 0.601, -13.831], [-9.575, 3.544, -13.825], [-7.01, 0.539, -13.822], [-12.203, 0.6, -13.822], [-12.194, 3.546, -13.817], [-1.767, 3.643, -13.804], [-1.756, 0.51, -13.79], [-4.373, 0.714, -13.674], [-4.378, 3.436, -13.652], [-10.874, 5.148, -12.537], [-3.141, 5.151, -12.483], [-8.309, 5.15, -12.466], [-0.427, 5.15, -12.432], [-5.688, 5.154, -12.416], [-10.873, 2.044, -12.211], [-6.038, 2.058, -12.132], [-2.695, 2.067, -12.126], [-4.316, 4.828, -9.823], [-8.651, 4.602, -9.817], [-0.034, 4.585, -9.807], [-10.84, 3.056, -9.716], [-6.415, 3.146, -9.664], [-2.265, 3.128, -9.636], [-8.66, 6.119, -7.613], [-0.005, 6.114, -7.612], [-10.839, 1.5, -7.594], [-6.496, 1.535, -7.58], [-2.167, 1.521, -7.564], [-4.334, 0.038, -7.542], [0.0, 4.599, -5.42], [-8.672, 4.599, -5.42], [-4.336, 4.599, -5.42], [-10.84, 3.066, -5.42], [-6.504, 3.066, -5.42], [-2.168, 3.066, -5.42], [-10.84, 1.533, -3.252], [-6.504, 1.533, -3.252], [-2.168, 1.533, -3.252], [-8.672, 0.0, -3.252], [-4.336, 0.0, -3.252], [0.0, 0.0, -3.252], [-8.672, 4.599, -1.084], [-4.336, 4.599, -1.084], [0.0, 4.599, -1.084], [-6.504, 3.066, -1.084], [-2.168, 3.066, -1.084], [-10.84, 3.066, -1.084], [-6.504, 1.533, 1.084], [-2.168, 1.533, 1.084], [-10.84, 1.533, 1.084], [-4.336, 0.0, 1.084], [0.0, 0.0, 1.084], [-8.672, 0.0, 1.084], [-4.336, 4.599, 3.252], [0.0, 4.599, 3.252], [-8.672, 4.599, 3.252], [-2.168, 3.066, 3.252], [-10.84, 3.066, 3.252], [-6.504, 3.066, 3.252], [-2.168, 1.533, 5.42], [-10.84, 1.533, 5.42], [-6.504, 1.533, 5.42], [0.0, 0.0, 5.42], [-8.672, 0.0, 5.42], [-4.336, 0.0, 5.42], [-2.172, 3.102, 7.544], [-0.006, 4.584, 7.564], [-4.336, 4.596, 7.578], [-8.677, 4.564, 7.593], [-10.851, 3.047, 7.612], [-6.5, 3.049, 7.615], [-0.102, 0.061, 9.633], [-4.254, 0.074, 9.66], [-8.68, 6.121, 9.713], [-10.881, 1.518, 9.809], [-6.489, 1.529, 9.819], [-2.157, 1.756, 9.823], [-0.532, 5.126, 12.121], [-3.879, 5.115, 12.126], [-8.716, 5.102, 12.205], [-3.527, 2.079, 12.417], [-11.276, 2.074, 12.436], [-6.149, 2.073, 12.47], [-0.982, 2.073, 12.484], [-8.715, 2.071, 12.538], [-2.218, 0.353, 13.648], [-2.214, 3.772, 13.67], [-12.607, 3.567, 13.788], [-12.615, 0.565, 13.805], [-10.035, 0.467, 13.817], [-10.043, 3.657, 13.82], [-7.415, 0.463, 13.824], [-4.849, 3.597, 13.822], [-4.84, 0.532, 13.826], [-7.407, 3.66, 13.829], [-3.48, 2.065, 15.172], [-0.956, 2.068, 15.216], [-8.726, 2.062, 15.24], [-11.346, 5.135, 15.244], [-11.312, 2.065, 15.254], [-6.137, 2.062, 15.255], [-6.11, 5.136, 15.264], [-0.912, 5.137, 15.268], [-3.524, 5.137, 15.278], [-8.728, 5.134, 15.311], [-4.812, 3.574, 16.65], [-12.632, 3.584, 16.652], [-2.223, 3.59, 16.65], [-12.633, 0.551, 16.656], [-2.222, 0.546, 16.652], [-4.812, 0.559, 16.658], [-10.031, 3.593, 16.67], [-7.422, 3.59, 16.672], [-10.032, 0.538, 16.676], [-7.422, 0.54, 16.68], [-11.332, 2.068, 18.081], [-11.337, 5.132, 18.067], [-0.925, 2.068, 18.076], [-0.921, 5.133, 18.06], [-3.513, 2.068, 18.077], [-3.521, 5.132, 18.061], [-6.118, 2.068, 18.083], [-6.111, 5.13, 18.064], [-8.726, 2.067, 18.085], [-8.725, 5.131, 18.077], [-12.633, 0.529, 19.484], [-12.633, 3.603, 19.484], [-2.219, 0.523, 19.484], [-2.219, 3.609, 19.484], [-4.815, 0.528, 19.483], [-4.814, 3.602, 19.484], [-7.417, 0.525, 19.484], [-7.418, 3.604, 19.484], [-10.031, 0.526, 19.484], [-10.031, 3.604, 19.484], [-11.33, 2.066, 20.887], [-11.336, 5.13, 20.9], [-0.924, 2.067, 20.892], [-0.92, 5.132, 20.907], [-3.512, 2.067, 20.89], [-3.52, 5.132, 20.906], [-6.117, 2.066, 20.884], [-6.11, 5.13, 20.902], [-8.726, 2.066, 20.883], [-8.724, 5.13, 20.889]]}, "structure_relaxed_in_r2scan": {"lattice_angstrom": [[0.0, 6.132, 0.0], [-13.008, 0.0, 0.0], [2.16, -3.081, 38.994]], "species": ["Ni", "Ni", "Ni", "Ni", "Ni", "Ni", "Ni", "Ni", "Ni", "Ni", "Zn", "Zn", "Zn", "Zn", "Zn", "Zn", "Zn", "Zn", "Zn", "Zn", "Ni", "Ni", "Ni", "Ni", "Ni", "Ni", "Ni", "Ni", "Ni", "Ni", "Zn", "Ga", "Ga", "Ga", "Zn", "Sb", "Sb", "Sb", "Sb", "Sb", "Sb", "Ga", "Ga", "Ga", "Ga", "Ga", "Sb", "Sb", "Sb", "Ga", "Sb", "Sb", "Sb", "Ga", "Ga", "Ga", "Sb", "Sb", "Sb", "Ga", "Ga", "Ga", "Sb", "Sb", "Sb", "Ga", "Ga", "Ga", "Sb", "Sb", "Sb", "Ga", "Ga", "Ga", "Sb", "Sb", "Sb", "Ga", "Ga", "Ga", "Sb", "Sb", "Sb", "Ga", "Ga", "Ga", "Ga", "Sb", "Sb", "Sb", "Ga", "Ga", "Ga", "Ga", "Ga", "Sb", "Sb", "Sb", "Sb", "Sb", "Sb", "Zn", "Ga", "Ga", "Ga", "Zn", "Ni", "Ni", "Ni", "Ni", "Ni", "Ni", "Ni", "Ni", "Ni", "Ni", "Zn", "Zn", "Zn", "Zn", "Zn", "Zn", "Zn", "Zn", "Zn", "Zn", "Ni", "Ni", "Ni", "Ni", "Ni", "Ni", "Ni", "Ni", "Ni", "Ni", "Zn", "Zn", "Zn", "Zn", "Zn", "Zn", "Zn", "Zn", "Zn", "Zn", "Ni", "Ni", "Ni", "Ni", "Ni", "Ni", "Ni", "Ni", "Ni", "Ni", "Zn", "Zn", "Zn", "Zn", "Zn", "Zn", "Zn", "Zn", "Zn", "Zn"], "cartesian_positions_angstrom": [[-9.582, 3.639, -16.691], [-12.194, 3.637, -16.687], [-9.582, 0.53, -16.685], [-12.193, 0.532, -16.681], [-6.968, 3.662, -16.669], [-4.384, 3.642, -16.663], [-4.385, 0.53, -16.651], [-1.79, 3.657, -16.668], [-1.793, 0.514, -16.656], [-6.965, 0.508, -16.654], [-10.889, 2.082, -15.333], [-5.693, 2.091, -15.278], [-3.067, 2.091, -15.27], [-8.3, 5.145, -15.252], [-0.462, 5.148, -15.246], [-8.267, 2.089, -15.274], [-10.886, 5.153, -15.24], [-0.5, 2.088, -15.253], [-3.117, 5.149, -15.201], [-5.642, 5.146, -15.161], [-7.01, 3.614, -13.817], [-9.567, 0.633, -13.825], [-9.583, 3.54, -13.833], [-7.024, 0.55, -13.821], [-12.201, 0.628, -13.815], [-12.185, 3.547, -13.825], [-1.762, 3.634, -13.803], [-1.75, 0.531, -13.797], [-4.376, 0.728, -13.681], [-4.383, 3.437, -13.65], [-10.875, 5.16, -12.56], [-3.118, 5.156, -12.484], [-8.323, 5.164, -12.452], [-0.421, 5.165, -12.427], [-5.695, 5.163, -12.437], [-10.877, 2.062, -12.218], [-6.04, 2.057, -12.141], [-2.71, 2.069, -12.134], [-4.32, 4.817, -9.825], [-8.63, 4.578, -9.812], [-0.053, 4.568, -9.804], [-10.842, 3.061, -9.713], [-6.395, 3.112, -9.664], [-2.284, 3.1, -9.633], [-8.659, 6.111, -7.622], [-0.006, 6.106, -7.62], [-10.84, 1.497, -7.589], [-6.496, 1.523, -7.564], [-2.17, 1.509, -7.55], [-4.335, 0.029, -7.546], [0.0, 4.599, -5.42], [-8.672, 4.599, -5.42], [-4.336, 4.599, -5.42], [-10.84, 3.066, -5.42], [-6.504, 3.066, -5.42], [-2.168, 3.066, -5.42], [-10.84, 1.533, -3.252], [-6.504, 1.533, -3.252], [-2.168, 1.533, -3.252], [-8.672, 0.0, -3.252], [-4.336, 0.0, -3.252], [0.0, 0.0, -3.252], [-8.672, 4.599, -1.084], [-4.336, 4.599, -1.084], [0.0, 4.599, -1.084], [-6.504, 3.066, -1.084], [-2.168, 3.066, -1.084], [-10.84, 3.066, -1.084], [-6.504, 1.533, 1.084], [-2.168, 1.533, 1.084], [-10.84, 1.533, 1.084], [-4.336, 0.0, 1.084], [0.0, 0.0, 1.084], [-8.672, 0.0, 1.084], [-4.336, 4.599, 3.252], [0.0, 4.599, 3.252], [-8.672, 4.599, 3.252], [-2.168, 3.066, 3.252], [-10.84, 3.066, 3.252], [-6.504, 3.066, 3.252], [-2.168, 1.533, 5.42], [-10.84, 1.533, 5.42], [-6.504, 1.533, 5.42], [0.0, 0.0, 5.42], [-8.672, 0.0, 5.42], [-4.336, 0.0, 5.42], [-2.172, 3.095, 7.545], [-0.006, 4.573, 7.547], [-4.333, 4.587, 7.56], [-8.676, 4.562, 7.586], [-10.851, 3.04, 7.618], [-6.496, 3.045, 7.621], [-0.12, 0.032, 9.629], [-4.233, 0.044, 9.659], [-8.679, 6.125, 9.707], [-10.899, 1.5, 9.8], [-6.468, 1.509, 9.807], [-2.158, 1.747, 9.821], [-0.55, 5.124, 12.125], [-3.879, 5.112, 12.131], [-8.717, 5.116, 12.208], [-3.536, 2.085, 12.432], [-11.27, 2.088, 12.423], [-6.163, 2.088, 12.447], [-0.958, 2.078, 12.477], [-8.716, 2.081, 12.555], [-2.223, 0.358, 13.642], [-2.216, 3.783, 13.673], [-12.599, 3.587, 13.79], [-12.611, 0.556, 13.796], [-10.025, 0.466, 13.816], [-10.041, 3.684, 13.807], [-7.424, 0.46, 13.824], [-4.864, 3.607, 13.813], [-4.85, 0.533, 13.809], [-7.408, 3.689, 13.817], [-3.484, 2.067, 15.151], [-0.957, 2.07, 15.192], [-8.727, 2.074, 15.23], [-11.349, 5.142, 15.246], [-11.31, 2.07, 15.236], [-6.141, 2.066, 15.242], [-6.108, 5.143, 15.267], [-0.908, 5.145, 15.262], [-3.534, 5.144, 15.271], [-8.729, 5.136, 15.326], [-4.806, 3.56, 16.644], [-12.642, 3.566, 16.646], [-2.225, 3.582, 16.642], [-12.639, 0.579, 16.658], [-2.224, 0.564, 16.653], [-4.809, 0.583, 16.66], [-10.034, 3.585, 16.672], [-7.422, 3.581, 16.675], [-10.035, 0.558, 16.677], [-7.422, 0.56, 16.682], [-11.335, 2.074, 18.096], [-11.342, 5.135, 18.048], [-0.928, 2.075, 18.099], [-0.923, 5.135, 18.049], [-3.514, 2.076, 18.098], [-3.523, 5.134, 18.05], [-6.118, 2.074, 18.097], [-6.108, 5.135, 18.048], [-8.73, 2.071, 18.105], [-8.728, 5.136, 18.073], [-12.636, 0.514, 19.491], [-12.633, 3.629, 19.492], [-2.222, 0.511, 19.491], [-2.222, 3.63, 19.491], [-4.815, 0.516, 19.492], [-4.819, 3.626, 19.492], [-7.415, 0.514, 19.491], [-7.415, 3.627, 19.492], [-10.04, 0.514, 19.492], [-10.04, 3.626, 19.491], [-11.335, 2.073, 20.888], [-11.342, 5.134, 20.935], [-0.928, 2.074, 20.885], [-0.923, 5.134, 20.934], [-3.514, 2.075, 20.885], [-3.523, 5.133, 20.932], [-6.118, 2.073, 20.887], [-6.108, 5.134, 20.935], [-8.729, 2.07, 20.878], [-8.728, 5.135, 20.91]]}}, {"contact_face": "(100)", "contact_strains_percent": [3.8, -0.7], "area_angstrom2": 106.4, "formula": "Ga55Ni72Sb52Zn60", "electron_barrier_eV": 0.59, "hole_barrier_eV": -0.05, "interface_energy_J_per_m2": 0.77, "depth_of_the_deepest_atom_whose_bonding_differs_from_the_bulks_angstrom": 4.1, "k_mesh": [4, 2, 1], "largest_force_eV_per_angstrom": 0.046, "relaxation_settled": true, "thickest_mixed_layer_angstrom": 0.0, "contact_atoms": 132, "contact_atoms_over_3.6_angstrom_from_the_semiconductors": 84, "structure_from_the_learned_potential": {"lattice_angstrom": [[-8.672, 0.0, 0.0], [-4.336, -12.264, 0.0], [0.248, 5.172, 42.641]], "species": ["Ni", "Ni", "Ni", "Ni", "Ni", "Ni", "Ni", "Ni", "Ni", "Ni", "Ni", "Ni", "Zn", "Zn", "Zn", "Zn", "Zn", "Zn", "Zn", "Zn", "Zn", "Zn", "Zn", "Zn", "Ni", "Ni", "Ni", "Ni", "Ni", "Ni", "Ni", "Ni", "Ni", "Ni", "Ni", "Ni", "Ga", "Ga", "Ga", "Ga", "Ga", "Sb", "Ga", "Ga", "Sb", "Sb", "Sb", "Sb", "Sb", "Sb", "Sb", "Ga", "Ga", "Ga", "Sb", "Sb", "Ga", "Ga", "Sb", "Ga", "Ga", "Sb", "Ga", "Ga", "Sb", "Sb", "Sb", "Sb", "Ga", "Ga", "Sb", "Sb", "Sb", "Sb", "Ga", "Ga", "Ga", "Ga", "Sb", "Sb", "Sb", "Sb", "Ga", "Ga", "Ga", "Ga", "Sb", "Sb", "Sb", "Sb", "Ga", "Ga", "Ga", "Ga", "Sb", "Sb", "Sb", "Sb", "Ga", "Ga", "Ga", "Ga", "Sb", "Sb", "Sb", "Sb", "Ga", "Ga", "Ga", "Ga", "Sb", "Sb", "Sb", "Sb", "Ga", "Ga", "Ga", "Ga", "Sb", "Ga", "Ga", "Sb", "Ga", "Ga", "Sb", "Sb", "Ga", "Ga", "Ga", "Sb", "Sb", "Sb", "Sb", "Sb", "Sb", "Sb", "Ga", "Ga", "Ga", "Sb", "Ga", "Ga", "Ga", "Ni", "Ni", "Ni", "Ni", "Ni", "Ni", "Ni", "Ni", "Ni", "Ni", "Ni", "Ni", "Zn", "Zn", "Zn", "Zn", "Zn", "Zn", "Zn", "Zn", "Zn", "Zn", "Zn", "Zn", "Ni", "Ni", "Ni", "Ni", "Ni", "Ni", "Ni", "Ni", "Ni", "Ni", "Ni", "Ni", "Zn", "Zn", "Zn", "Zn", "Zn", "Zn", "Zn", "Zn", "Zn", "Zn", "Zn", "Zn", "Ni", "Ni", "Ni", "Ni", "Ni", "Ni", "Ni", "Ni", "Ni", "Ni", "Ni", "Ni", "Zn", "Zn", "Zn", "Zn", "Zn", "Zn", "Zn", "Zn", "Zn", "Zn", "Zn", "Zn", "Ni", "Ni", "Ni", "Ni", "Ni", "Ni", "Ni", "Ni", "Ni", "Ni", "Ni", "Ni", "Zn", "Zn", "Zn", "Zn", "Zn", "Zn", "Zn", "Zn", "Zn", "Zn", "Zn", "Zn"], "cartesian_positions_angstrom": [[-9.417, -11.026, -18.454], [-11.996, -9.954, -18.451], [-6.169, -1.76, -18.454], [-10.874, -6.942, -18.445], [-6.879, -12.096, -18.447], [-3.612, -2.818, -18.448], [-9.746, -3.892, -18.445], [-7.237, -4.894, -18.437], [-5.809, -8.963, -18.427], [-8.7, -0.787, -18.44], [-8.323, -8.007, -18.422], [-4.761, -5.869, -18.42], [-7.965, -2.792, -17.172], [-9.068, -5.984, -17.147], [-7.585, -10.08, -17.138], [-5.1, -11.043, -17.142], [-10.199, -8.999, -17.137], [-5.413, -3.771, -17.138], [-2.881, -4.875, -17.14], [-4.356, -0.803, -17.129], [-4.018, -7.871, -17.118], [-11.238, -11.981, -17.119], [-1.817, -1.863, -17.073], [-6.547, -6.96, -16.986], [-7.232, -4.811, -15.889], [-4.679, -5.768, -15.787], [-5.784, -9.052, -15.788], [-8.402, -8.208, -15.772], [-12.025, -9.889, -15.753], [-9.716, -3.942, -15.746], [-6.895, -12.084, -15.715], [-9.39, -10.978, -15.716], [-6.181, -1.756, -15.708], [-8.704, -0.774, -15.704], [-3.616, -2.852, -15.606], [-10.879, -6.989, -15.566], [-7.856, -2.896, -14.539], [-11.343, -11.879, -14.437], [-5.117, -11.039, -14.425], [-5.485, -3.981, -14.396], [-2.847, -4.85, -14.401], [-8.705, -6.193, -14.388], [-7.552, -9.871, -14.32], [-10.215, -9.099, -14.281], [-4.424, -0.771, -14.186], [-4.304, -7.706, -14.177], [-1.641, -1.957, -13.992], [-10.758, -10.554, -12.03], [-6.386, -10.68, -12.004], [-6.338, -4.486, -11.818], [-2.298, -4.638, -11.758], [-8.629, -5.866, -11.749], [-4.36, -6.308, -11.726], [-8.601, -12.042, -11.672], [-8.664, -1.303, -10.084], [-8.657, -7.681, -9.802], [-6.504, -9.237, -9.76], [-10.849, -9.226, -9.722], [-4.332, -1.496, -9.688], [-2.07, -2.887, -9.7], [-6.594, -2.893, -9.679], [-4.353, -7.754, -9.591], [-8.672, -0.12, -7.707], [-8.667, -6.139, -7.606], [-2.144, -4.567, -7.61], [-6.517, -4.571, -7.6], [-6.476, -10.76, -7.58], [-10.858, -10.768, -7.569], [-8.661, -12.228, -7.552], [-4.33, -6.073, -7.547], [-8.672, -7.665, -5.42], [-4.336, -7.665, -5.42], [-4.336, -1.533, -5.42], [-8.672, -1.533, -5.42], [-6.504, -3.066, -5.42], [-2.168, -3.066, -5.42], [-6.504, -9.198, -5.42], [-10.84, -9.198, -5.42], [-6.504, -4.599, -3.252], [-2.168, -4.599, -3.252], [-6.504, -10.731, -3.252], [-10.84, -10.731, -3.252], [-4.336, 0.0, -3.252], [0.0, 0.0, -3.252], [-4.336, -6.132, -3.252], [-8.672, -6.132, -3.252], [-4.336, -1.533, -1.084], [-8.672, -1.533, -1.084], [-4.336, -7.665, -1.084], [-8.672, -7.665, -1.084], [-6.504, -9.198, -1.084], [-10.84, -9.198, -1.084], [-2.168, -3.066, -1.084], [-6.504, -3.066, -1.084], [-6.504, -10.731, 1.084], [-10.84, -10.731, 1.084], [-2.168, -4.599, 1.084], [-6.504, -4.599, 1.084], [-4.336, -6.132, 1.084], [-8.672, -6.132, 1.084], [0.0, 0.0, 1.084], [-4.336, 0.0, 1.084], [-4.336, -7.665, 3.252], [-8.672, -7.665, 3.252], [-8.672, -1.533, 3.252], [-4.336, -1.533, 3.252], [-2.168, -3.066, 3.252], [-6.504, -3.066, 3.252], [-10.84, -9.198, 3.252], [-6.504, -9.198, 3.252], [-2.168, -4.599, 5.42], [-6.504, -4.599, 5.42], [-10.84, -10.731, 5.42], [-6.504, -10.731, 5.42], [0.0, 0.0, 5.42], [-4.336, 0.0, 5.42], [-8.672, -6.132, 5.42], [-4.336, -6.132, 5.42], [-8.685, -7.786, 7.463], [-6.406, -2.876, 7.486], [-2.288, -2.898, 7.492], [-8.687, -1.517, 7.555], [-6.505, -9.232, 7.592], [-10.864, -9.224, 7.608], [-4.339, -7.661, 7.636], [-4.339, -1.265, 7.8], [-8.666, -6.264, 9.537], [-4.304, -5.828, 9.569], [-12.943, -12.095, 9.58], [-6.628, -4.571, 9.596], [-1.988, -4.511, 9.617], [-10.756, -10.679, 9.833], [-6.428, -10.58, 9.887], [-8.698, -7.635, 11.994], [-4.101, -2.57, 12.031], [-8.586, -0.87, 12.085], [-5.964, -9.055, 12.116], [-11.972, -9.837, 12.133], [-10.029, -3.874, 12.177], [-4.448, -6.16, 12.207], [-7.248, -4.644, 12.216], [-9.55, -11.036, 12.247], [-7.001, -11.867, 12.264], [-6.626, -6.895, 13.393], [-1.998, -1.748, 13.413], [-7.785, -9.871, 13.56], [-5.122, -10.947, 13.551], [-8.183, -2.904, 13.556], [-9.108, -5.654, 13.558], [-4.155, -8.168, 13.585], [-4.451, -0.599, 13.591], [-10.215, -8.986, 13.592], [-11.334, -11.901, 13.626], [-5.488, -3.966, 13.656], [-3.064, -4.652, 13.657], [-10.992, -6.84, 14.754], [-6.286, -1.803, 14.776], [-8.455, -7.802, 14.912], [-8.822, -0.772, 14.93], [-5.962, -8.947, 14.948], [-3.77, -2.68, 14.946], [-6.983, -11.92, 14.956], [-7.337, -4.851, 14.971], [-4.829, -5.948, 14.978], [-9.929, -3.742, 14.98], [-9.536, -10.926, 14.992], [-12.027, -9.978, 14.992], [-4.087, -7.934, 16.244], [-4.506, -0.705, 16.247], [-10.255, -8.85, 16.247], [-9.214, -5.82, 16.241], [-8.064, -2.78, 16.247], [-3.049, -4.807, 16.253], [-11.331, -12.036, 16.26], [-5.538, -3.818, 16.262], [-1.956, -1.71, 16.267], [-6.645, -6.897, 16.267], [-7.756, -9.878, 16.281], [-5.174, -10.979, 16.282], [-12.041, -9.952, 17.594], [-10.997, -6.842, 17.556], [-9.902, -3.776, 17.583], [-8.805, -0.751, 17.591], [-9.552, -10.932, 17.594], [-8.464, -7.854, 17.587], [-7.368, -4.833, 17.58], [-6.27, -1.78, 17.566], [-5.906, -8.925, 17.588], [-4.833, -5.863, 17.586], [-3.756, -2.758, 17.581], [-7.025, -11.949, 17.587], [-10.263, -8.882, 18.905], [-9.186, -5.828, 18.902], [-8.081, -2.788, 18.907], [-11.335, -12.0, 18.913], [-7.734, -9.913, 18.912], [-6.637, -6.879, 18.908], [-5.556, -3.808, 18.906], [-4.488, -0.72, 18.908], [-4.103, -7.898, 18.907], [-3.036, -4.807, 18.903], [-1.954, -1.738, 18.91], [-5.193, -10.97, 18.914], [-12.057, -9.941, 20.23], [-10.986, -6.844, 20.224], [-9.9, -3.789, 20.227], [-8.807, -0.748, 20.237], [-9.542, -10.935, 20.232], [-8.452, -7.876, 20.226], [-7.362, -4.833, 20.226], [-6.282, -1.765, 20.234], [-5.91, -8.922, 20.23], [-4.835, -5.845, 20.226], [-3.761, -2.762, 20.228], [-7.014, -11.969, 20.234], [-10.262, -8.882, 21.546], [-9.174, -5.838, 21.545], [-8.082, -2.799, 21.557], [-11.334, -11.987, 21.557], [-7.722, -9.925, 21.554], [-6.632, -6.886, 21.546], [-5.561, -3.8, 21.554], [-4.492, -0.717, 21.557], [-4.108, -7.887, 21.549], [-3.043, -4.8, 21.547], [-1.951, -1.754, 21.554], [-5.191, -10.974, 21.554], [-12.05, -9.934, 22.863], [-10.995, -6.83, 22.871], [-9.9, -3.804, 22.874], [-8.799, -0.762, 22.88], [-9.537, -10.925, 22.878], [-8.446, -7.882, 22.859], [-7.352, -4.847, 22.874], [-6.29, -1.763, 22.902], [-5.894, -8.934, 22.875], [-4.848, -5.842, 22.868], [-3.774, -2.747, 22.875], [-7.01, -11.978, 22.881]]}, "structure_relaxed_in_r2scan": {"lattice_angstrom": [[-8.672, 0.0, 0.0], [-4.336, -12.264, 0.0], [0.25, 5.173, 42.675]], "species": ["Ni", "Ni", "Ni", "Ni", "Ni", "Ni", "Ni", "Ni", "Ni", "Ni", "Ni", "Ni", "Zn", "Zn", "Zn", "Zn", "Zn", "Zn", "Zn", "Zn", "Zn", "Zn", "Zn", "Zn", "Ni", "Ni", "Ni", "Ni", "Ni", "Ni", "Ni", "Ni", "Ni", "Ni", "Ni", "Ni", "Ga", "Ga", "Ga", "Ga", "Ga", "Sb", "Ga", "Ga", "Sb", "Sb", "Sb", "Sb", "Sb", "Sb", "Sb", "Ga", "Ga", "Ga", "Sb", "Sb", "Ga", "Ga", "Sb", "Ga", "Ga", "Sb", "Ga", "Ga", "Sb", "Sb", "Sb", "Sb", "Ga", "Ga", "Sb", "Sb", "Sb", "Sb", "Ga", "Ga", "Ga", "Ga", "Sb", "Sb", "Sb", "Sb", "Ga", "Ga", "Ga", "Ga", "Sb", "Sb", "Sb", "Sb", "Ga", "Ga", "Ga", "Ga", "Sb", "Sb", "Sb", "Sb", "Ga", "Ga", "Ga", "Ga", "Sb", "Sb", "Sb", "Sb", "Ga", "Ga", "Ga", "Ga", "Sb", "Sb", "Sb", "Sb", "Ga", "Ga", "Ga", "Ga", "Sb", "Ga", "Ga", "Sb", "Ga", "Ga", "Sb", "Sb", "Ga", "Ga", "Ga", "Sb", "Sb", "Sb", "Sb", "Sb", "Sb", "Sb", "Ga", "Ga", "Ga", "Sb", "Ga", "Ga", "Ga", "Ni", "Ni", "Ni", "Ni", "Ni", "Ni", "Ni", "Ni", "Ni", "Ni", "Ni", "Ni", "Zn", "Zn", "Zn", "Zn", "Zn", "Zn", "Zn", "Zn", "Zn", "Zn", "Zn", "Zn", "Ni", "Ni", "Ni", "Ni", "Ni", "Ni", "Ni", "Ni", "Ni", "Ni", "Ni", "Ni", "Zn", "Zn", "Zn", "Zn", "Zn", "Zn", "Zn", "Zn", "Zn", "Zn", "Zn", "Zn", "Ni", "Ni", "Ni", "Ni", "Ni", "Ni", "Ni", "Ni", "Ni", "Ni", "Ni", "Ni", "Zn", "Zn", "Zn", "Zn", "Zn", "Zn", "Zn", "Zn", "Zn", "Zn", "Zn", "Zn", "Ni", "Ni", "Ni", "Ni", "Ni", "Ni", "Ni", "Ni", "Ni", "Ni", "Ni", "Ni", "Zn", "Zn", "Zn", "Zn", "Zn", "Zn", "Zn", "Zn", "Zn", "Zn", "Zn", "Zn"], "cartesian_positions_angstrom": [[-9.417, -11.013, -18.463], [-12.004, -9.947, -18.457], [-6.171, -1.748, -18.462], [-10.872, -6.94, -18.454], [-6.874, -12.104, -18.462], [-3.612, -2.815, -18.456], [-9.748, -3.897, -18.456], [-7.24, -4.894, -18.448], [-5.805, -8.964, -18.437], [-8.698, -0.782, -18.451], [-8.325, -8.016, -18.437], [-4.77, -5.852, -18.427], [-7.969, -2.789, -17.194], [-9.066, -5.995, -17.161], [-7.585, -10.092, -17.148], [-5.097, -11.043, -17.15], [-10.208, -8.992, -17.141], [-5.415, -3.752, -17.143], [-2.888, -4.874, -17.141], [-4.353, -0.794, -17.135], [-4.02, -7.853, -17.122], [-11.231, -11.964, -17.127], [-1.813, -1.873, -17.066], [-6.542, -6.962, -16.997], [-7.228, -4.82, -15.907], [-4.689, -5.746, -15.78], [-5.792, -9.053, -15.804], [-8.396, -8.195, -15.806], [-12.038, -9.867, -15.748], [-9.71, -3.983, -15.754], [-6.891, -12.1, -15.718], [-9.386, -10.962, -15.715], [-6.181, -1.728, -15.714], [-8.696, -0.753, -15.712], [-3.639, -2.826, -15.61], [-10.879, -6.957, -15.594], [-7.881, -2.885, -14.598], [-11.331, -11.856, -14.46], [-5.124, -11.033, -14.437], [-5.513, -3.958, -14.393], [-2.85, -4.823, -14.393], [-8.709, -6.198, -14.396], [-7.562, -9.831, -14.326], [-10.21, -9.052, -14.306], [-4.426, -0.755, -14.194], [-4.298, -7.71, -14.202], [-1.663, -1.932, -14.045], [-10.723, -10.508, -12.061], [-6.4, -10.651, -12.02], [-6.304, -4.52, -11.818], [-2.316, -4.69, -11.739], [-8.618, -5.872, -11.74], [-4.362, -6.365, -11.683], [-8.591, -12.052, -11.661], [-8.653, -1.306, -10.094], [-8.657, -7.689, -9.795], [-6.518, -9.253, -9.728], [-10.84, -9.242, -9.699], [-4.334, -1.506, -9.685], [-2.074, -2.895, -9.713], [-6.586, -2.911, -9.689], [-4.356, -7.794, -9.55], [-8.673, -0.129, -7.699], [-8.669, -6.142, -7.601], [-2.14, -4.565, -7.618], [-6.52, -4.574, -7.605], [-6.476, -10.78, -7.567], [-10.86, -10.784, -7.558], [-8.662, -12.238, -7.544], [-4.329, -6.066, -7.539], [-8.672, -7.665, -5.42], [-4.336, -7.665, -5.42], [-4.336, -1.533, -5.42], [-8.672, -1.533, -5.42], [-6.504, -3.066, -5.42], [-2.168, -3.066, -5.42], [-6.504, -9.198, -5.42], [-10.84, -9.198, -5.42], [-6.504, -4.599, -3.252], [-2.168, -4.599, -3.252], [-6.504, -10.731, -3.252], [-10.84, -10.731, -3.252], [-4.336, 0.0, -3.252], [0.0, 0.0, -3.252], [-4.336, -6.132, -3.252], [-8.672, -6.132, -3.252], [-4.336, -1.533, -1.084], [-8.672, -1.533, -1.084], [-4.336, -7.665, -1.084], [-8.672, -7.665, -1.084], [-6.504, -9.198, -1.084], [-10.84, -9.198, -1.084], [-2.168, -3.066, -1.084], [-6.504, -3.066, -1.084], [-6.504, -10.731, 1.084], [-10.84, -10.731, 1.084], [-2.168, -4.599, 1.084], [-6.504, -4.599, 1.084], [-4.336, -6.132, 1.084], [-8.672, -6.132, 1.084], [0.0, 0.0, 1.084], [-4.336, 0.0, 1.084], [-4.336, -7.665, 3.252], [-8.672, -7.665, 3.252], [-8.672, -1.533, 3.252], [-4.336, -1.533, 3.252], [-2.168, -3.066, 3.252], [-6.504, -3.066, 3.252], [-10.84, -9.198, 3.252], [-6.504, -9.198, 3.252], [-2.168, -4.599, 5.42], [-6.504, -4.599, 5.42], [-10.84, -10.731, 5.42], [-6.504, -10.731, 5.42], [0.0, 0.0, 5.42], [-4.336, 0.0, 5.42], [-8.672, -6.132, 5.42], [-4.336, -6.132, 5.42], [-8.688, -7.811, 7.441], [-6.406, -2.875, 7.48], [-2.284, -2.908, 7.485], [-8.69, -1.527, 7.543], [-6.496, -9.238, 7.578], [-10.879, -9.226, 7.592], [-4.341, -7.661, 7.636], [-4.331, -1.259, 7.812], [-8.671, -6.305, 9.517], [-4.305, -5.825, 9.553], [-12.94, -12.126, 9.573], [-6.65, -4.599, 9.569], [-1.977, -4.524, 9.61], [-10.783, -10.657, 9.843], [-6.394, -10.55, 9.911], [-8.686, -7.649, 12.012], [-4.083, -2.554, 12.05], [-8.582, -0.854, 12.099], [-5.952, -9.019, 12.133], [-11.982, -9.813, 12.139], [-10.035, -3.858, 12.163], [-4.448, -6.15, 12.208], [-7.24, -4.63, 12.194], [-9.553, -11.037, 12.242], [-7.009, -11.89, 12.264], [-6.618, -6.872, 13.403], [-1.992, -1.747, 13.42], [-7.786, -9.86, 13.546], [-5.129, -10.954, 13.536], [-8.176, -2.899, 13.545], [-9.11, -5.644, 13.548], [-4.148, -8.152, 13.6], [-4.465, -0.586, 13.602], [-10.219, -8.992, 13.599], [-11.334, -11.88, 13.635], [-5.482, -3.988, 13.645], [-3.056, -4.642, 13.659], [-10.985, -6.836, 14.743], [-6.29, -1.805, 14.764], [-8.449, -7.794, 14.904], [-8.821, -0.77, 14.93], [-5.962, -8.941, 14.942], [-3.774, -2.67, 14.938], [-6.978, -11.919, 14.948], [-7.335, -4.863, 14.962], [-4.818, -5.957, 14.982], [-9.922, -3.726, 14.974], [-9.527, -10.913, 14.997], [-12.039, -9.979, 14.996], [-4.083, -7.937, 16.254], [-4.51, -0.7, 16.246], [-10.258, -8.835, 16.243], [-9.216, -5.813, 16.236], [-8.058, -2.785, 16.243], [-3.05, -4.794, 16.252], [-11.326, -12.039, 16.259], [-5.532, -3.818, 16.253], [-1.957, -1.708, 16.262], [-6.642, -6.899, 16.266], [-7.753, -9.874, 16.277], [-5.176, -10.975, 16.283], [-12.036, -9.955, 17.602], [-10.996, -6.832, 17.562], [-9.903, -3.771, 17.585], [-8.802, -0.755, 17.595], [-9.555, -10.92, 17.6], [-8.465, -7.851, 17.591], [-7.36, -4.837, 17.577], [-6.269, -1.782, 17.57], [-5.906, -8.922, 17.592], [-4.829, -5.862, 17.593], [-3.755, -2.751, 17.586], [-7.026, -11.95, 17.587], [-10.27, -8.87, 18.916], [-9.179, -5.82, 18.907], [-8.078, -2.798, 18.911], [-11.331, -12.003, 18.921], [-7.732, -9.914, 18.917], [-6.633, -6.88, 18.914], [-5.555, -3.805, 18.91], [-4.494, -0.709, 18.916], [-4.1, -7.901, 18.919], [-3.036, -4.798, 18.908], [-1.953, -1.732, 18.917], [-5.191, -10.969, 18.917], [-12.057, -9.946, 20.241], [-10.984, -6.83, 20.234], [-9.901, -3.785, 20.236], [-8.806, -0.751, 20.244], [-9.541, -10.928, 20.241], [-8.45, -7.874, 20.233], [-7.354, -4.835, 20.234], [-6.284, -1.768, 20.242], [-5.909, -8.926, 20.242], [-4.832, -5.843, 20.234], [-3.761, -2.755, 20.234], [-7.011, -11.967, 20.242], [-10.264, -8.872, 21.558], [-9.171, -5.827, 21.554], [-8.08, -2.805, 21.562], [-11.33, -11.988, 21.57], [-7.724, -9.924, 21.568], [-6.628, -6.89, 21.556], [-5.555, -3.796, 21.566], [-4.496, -0.707, 21.567], [-4.102, -7.889, 21.56], [-3.049, -4.787, 21.564], [-1.953, -1.75, 21.567], [-5.188, -10.98, 21.572], [-12.047, -9.934, 22.876], [-10.99, -6.82, 22.886], [-9.903, -3.8, 22.887], [-8.793, -0.772, 22.889], [-9.541, -10.915, 22.892], [-8.445, -7.874, 22.872], [-7.346, -4.848, 22.884], [-6.29, -1.766, 22.915], [-5.892, -8.937, 22.89], [-4.848, -5.843, 22.879], [-3.776, -2.732, 22.892], [-7.01, -11.979, 22.899]]}}, {"contact_face": "(001)", "contact_strains_percent": [2.0, -3.9], "area_angstrom2": 106.4, "formula": "Ga49Ni60Sb48Zn61", "electron_barrier_eV": 0.39, "hole_barrier_eV": 0.15, "interface_energy_J_per_m2": 0.92, "rough_electron_barriers_at_the_semiconductors_upper_and_lower_faces_from_the_field_in_its_middle_eV": [0.33, 0.45], "k_mesh": [4, 2, 1], "largest_force_eV_per_angstrom": 0.041, "relaxation_settled": true, "thickest_mixed_layer_angstrom": 2.3, "contact_atoms": 121, "contact_atoms_over_3.6_angstrom_from_the_semiconductors": 76, "structure_from_the_learned_potential": {"lattice_angstrom": [[-8.672, 0.0, 0.0], [-4.336, -12.264, 0.0], [-4.466, -1.565, 39.506]], "species": ["Zn", "Zn", "Zn", "Zn", "Zn", "Zn", "Zn", "Zn", "Zn", "Zn", "Zn", "Zn", "Zn", "Zn", "Zn", "Ni", "Ni", "Ni", "Ni", "Ni", "Ni", "Ni", "Ni", "Ni", "Ni", "Ni", "Ni", "Ni", "Ni", "Ni", "Zn", "Zn", "Zn", "Zn", "Zn", "Zn", "Zn", "Zn", "Zn", "Zn", "Zn", "Zn", "Ga", "Zn", "Zn", "Sb", "Ga", "Ga", "Zn", "Ga", "Sb", "Sb", "Sb", "Sb", "Sb", "Ga", "Sb", "Sb", "Ga", "Ga", "Ga", "Sb", "Ga", "Ga", "Ga", "Ga", "Sb", "Sb", "Sb", "Sb", "Sb", "Sb", "Sb", "Ga", "Ga", "Ga", "Ga", "Sb", "Sb", "Sb", "Sb", "Ga", "Ga", "Ga", "Ga", "Sb", "Sb", "Sb", "Sb", "Ga", "Ga", "Ga", "Ga", "Sb", "Sb", "Sb", "Sb", "Ga", "Ga", "Ga", "Ga", "Sb", "Sb", "Sb", "Sb", "Ga", "Ga", "Ga", "Ga", "Sb", "Sb", "Sb", "Sb", "Ga", "Ga", "Ga", "Ga", "Sb", "Ga", "Ga", "Ga", "Sb", "Sb", "Ga", "Sb", "Ga", "Ga", "Sb", "Sb", "Sb", "Ga", "Sb", "Ga", "Sb", "Sb", "Sb", "Sb", "Zn", "Ga", "Ga", "Ga", "Ga", "Ga", "Ni", "Ni", "Ni", "Ni", "Ni", "Ni", "Ni", "Ni", "Ni", "Ni", "Ni", "Ni", "Ni", "Ni", "Ni", "Zn", "Zn", "Zn", "Zn", "Zn", "Zn", "Zn", "Zn", "Zn", "Zn", "Zn", "Zn", "Zn", "Zn", "Zn", "Ni", "Ni", "Ni", "Ni", "Ni", "Ni", "Ni", "Ni", "Ni", "Ni", "Ni", "Ni", "Ni", "Ni", "Ni", "Zn", "Zn", "Zn", "Zn", "Zn", "Zn", "Zn", "Zn", "Zn", "Zn", "Zn", "Zn", "Zn", "Zn", "Zn", "Ni", "Ni", "Ni", "Ni", "Ni", "Ni", "Ni", "Ni", "Ni", "Ni", "Ni", "Ni", "Ni", "Ni", "Ni"], "cartesian_positions_angstrom": [[-7.094, 0.014, -17.588], [-10.557, -6.519, -17.576], [-7.96, -5.716, -17.573], [-9.705, -8.982, -17.575], [-8.833, -3.246, -17.58], [-4.458, -7.321, -17.568], [-3.596, -9.779, -17.576], [-6.197, -2.435, -17.574], [-7.079, -8.164, -17.558], [-1.015, -0.796, -17.569], [-8.831, -11.447, -17.564], [-2.748, -4.048, -17.562], [-5.326, -4.872, -17.557], [-6.219, -10.595, -17.557], [-3.632, -1.607, -17.565], [-7.092, -4.085, -15.973], [-6.196, -6.524, -15.964], [-4.479, -11.412, -15.959], [-9.69, -4.887, -15.956], [-10.563, -10.643, -15.953], [-7.926, -1.644, -15.96], [-8.846, -7.366, -15.951], [-7.998, -9.799, -15.938], [-3.574, -5.686, -15.924], [-5.282, -8.943, -15.925], [-7.082, -12.24, -15.92], [-11.411, -8.137, -15.911], [-1.904, -2.39, -15.899], [-5.401, -0.814, -15.884], [-4.46, -3.22, -15.874], [-7.07, -8.158, -14.405], [-6.191, -10.542, -14.389], [-7.934, -5.745, -14.381], [-8.827, -3.259, -14.383], [-5.312, -4.918, -14.376], [-7.167, -0.048, -14.317], [-9.714, -8.97, -14.301], [-0.981, -0.796, -14.315], [-8.822, -11.388, -14.311], [-3.592, -9.78, -14.308], [-2.721, -4.011, -14.301], [-10.52, -6.508, -14.301], [-3.661, -1.556, -14.278], [-4.462, -7.335, -14.27], [-6.257, -2.517, -14.257], [-10.695, -10.64, -12.083], [-8.638, -0.066, -12.04], [-4.408, -6.196, -12.024], [-4.162, -0.219, -12.012], [-8.757, -6.165, -12.005], [-6.586, -4.405, -11.979], [-6.462, -10.78, -11.814], [-2.25, -4.602, -11.796], [-8.654, -7.658, -9.799], [-4.358, -7.646, -9.788], [-10.845, -9.176, -9.805], [-4.348, -1.518, -9.784], [-8.63, -1.5, -9.773], [-6.491, -9.188, -9.729], [-2.162, -2.991, -9.695], [-6.49, -3.039, -9.68], [-10.838, -10.71, -7.615], [-4.347, -0.004, -7.606], [-4.312, -6.141, -7.6], [-8.674, -6.139, -7.601], [-8.667, 0.016, -7.593], [-2.153, -4.594, -7.58], [-6.495, -4.629, -7.573], [-6.513, -10.735, -7.575], [-8.672, -7.665, -5.42], [-4.336, -7.665, -5.42], [-4.336, -1.533, -5.42], [-8.672, -1.533, -5.42], [-6.504, -3.066, -5.42], [-2.168, -3.066, -5.42], [-6.504, -9.198, -5.42], [-10.84, -9.198, -5.42], [-6.504, -4.599, -3.252], [-2.168, -4.599, -3.252], [-6.504, -10.731, -3.252], [-10.84, -10.731, -3.252], [-4.336, 0.0, -3.252], [0.0, 0.0, -3.252], [-4.336, -6.132, -3.252], [-8.672, -6.132, -3.252], [-4.336, -1.533, -1.084], [-8.672, -1.533, -1.084], [-4.336, -7.665, -1.084], [-8.672, -7.665, -1.084], [-6.504, -9.198, -1.084], [-10.84, -9.198, -1.084], [-2.168, -3.066, -1.084], [-6.504, -3.066, -1.084], [-6.504, -10.731, 1.084], [-10.84, -10.731, 1.084], [-2.168, -4.599, 1.084], [-6.504, -4.599, 1.084], [-4.336, -6.132, 1.084], [-8.672, -6.132, 1.084], [0.0, 0.0, 1.084], [-4.336, 0.0, 1.084], [-4.336, -7.665, 3.252], [-8.672, -7.665, 3.252], [-8.672, -1.533, 3.252], [-4.336, -1.533, 3.252], [-2.168, -3.066, 3.252], [-6.504, -3.066, 3.252], [-10.84, -9.198, 3.252], [-6.504, -9.198, 3.252], [-2.168, -4.599, 5.42], [-6.504, -4.599, 5.42], [-10.84, -10.731, 5.42], [-6.504, -10.731, 5.42], [0.0, 0.0, 5.42], [-4.336, 0.0, 5.42], [-8.672, -6.132, 5.42], [-4.336, -6.132, 5.42], [-8.66, -1.624, 7.512], [-2.215, -3.009, 7.539], [-6.481, -9.127, 7.549], [-10.849, -9.196, 7.578], [-4.308, -7.638, 7.585], [-8.69, -7.675, 7.605], [-6.476, -3.099, 7.613], [-4.363, -1.477, 7.693], [-0.045, -0.046, 9.565], [-4.292, -5.988, 9.641], [-6.441, -10.703, 9.673], [-2.112, -4.487, 9.729], [-10.946, -10.744, 9.732], [-8.702, -6.234, 9.828], [-6.538, -4.625, 9.84], [-8.706, -12.217, 9.931], [-8.712, -8.822, 11.966], [-3.958, -7.106, 12.08], [-8.884, -1.017, 12.116], [-5.391, -2.34, 12.154], [-9.742, -6.268, 12.181], [-11.491, -9.918, 12.221], [-5.628, -10.425, 12.239], [-2.114, -3.792, 12.335], [-8.166, -11.754, 12.343], [-7.188, -5.459, 12.422], [-10.662, -8.093, 13.602], [-4.604, -8.911, 13.704], [-12.469, -11.412, 13.737], [-6.33, -12.218, 13.77], [-2.866, -5.586, 13.782], [-9.79, -10.575, 13.794], [-7.248, -9.745, 13.815], [-7.158, -1.554, 13.834], [-8.041, -7.253, 13.833], [-5.524, -6.402, 13.859], [-8.959, -4.73, 13.866], [-3.767, -3.159, 13.896], [-1.171, -2.372, 13.916], [-6.302, -3.936, 13.938], [-4.663, -0.784, 14.025], [-11.556, -9.715, 15.386], [-9.831, -6.462, 15.415], [-6.33, -8.096, 15.421], [-3.726, -7.278, 15.424], [-5.473, -10.532, 15.427], [-8.981, -8.899, 15.44], [-10.726, -12.148, 15.462], [-4.595, -4.821, 15.48], [-8.072, -3.155, 15.495], [-8.062, -11.347, 15.486], [-7.228, -5.62, 15.495], [-2.866, -1.534, 15.504], [-0.264, -0.709, 15.506], [-2.029, -4.008, 15.514], [-5.5, -2.37, 15.602], [-4.599, -8.9, 17.05], [-10.696, -8.096, 17.056], [-8.092, -7.277, 17.053], [-7.209, -9.706, 17.056], [-5.474, -6.466, 17.06], [-9.829, -10.526, 17.065], [-12.416, -11.325, 17.076], [-2.88, -5.659, 17.076], [-8.958, -4.829, 17.08], [-1.141, -2.359, 17.09], [-6.332, -12.152, 17.087], [-4.613, -0.7, 17.095], [-3.743, -3.185, 17.111], [-7.224, -1.523, 17.115], [-6.356, -4.017, 17.116], [-8.088, -3.18, 18.705], [-5.481, -2.353, 18.709], [-2.878, -1.534, 18.701], [-0.274, -0.711, 18.706], [-9.821, -6.464, 18.697], [-7.22, -5.649, 18.696], [-4.614, -4.831, 18.706], [-2.012, -4.01, 18.702], [-11.547, -9.711, 18.711], [-8.952, -8.897, 18.692], [-6.344, -8.083, 18.686], [-3.746, -7.277, 18.705], [-10.684, -12.151, 18.711], [-8.08, -11.336, 18.697], [-5.474, -10.521, 18.696], [-6.355, -3.997, 20.313], [-3.744, -3.186, 20.312], [-1.148, -2.363, 20.307], [-7.216, -1.54, 20.326], [-8.077, -7.264, 20.318], [-5.486, -6.456, 20.323], [-2.875, -5.64, 20.33], [-8.945, -4.819, 20.316], [-9.807, -10.528, 20.333], [-7.21, -9.712, 20.31], [-4.614, -8.909, 20.324], [-10.677, -8.085, 20.34], [-4.616, -0.716, 20.32], [-6.345, -12.171, 20.31], [-12.422, -11.353, 20.337]]}, "structure_relaxed_in_r2scan": {"lattice_angstrom": [[-8.672, 0.0, 0.0], [-4.336, -12.264, 0.0], [-4.465, -1.558, 39.549]], "species": ["Zn", "Zn", "Zn", "Zn", "Zn", "Zn", "Zn", "Zn", "Zn", "Zn", "Zn", "Zn", "Zn", "Zn", "Zn", "Ni", "Ni", "Ni", "Ni", "Ni", "Ni", "Ni", "Ni", "Ni", "Ni", "Ni", "Ni", "Ni", "Ni", "Ni", "Zn", "Zn", "Zn", "Zn", "Zn", "Zn", "Zn", "Zn", "Zn", "Zn", "Zn", "Zn", "Ga", "Zn", "Zn", "Sb", "Ga", "Ga", "Zn", "Ga", "Sb", "Sb", "Sb", "Sb", "Sb", "Ga", "Sb", "Sb", "Ga", "Ga", "Ga", "Sb", "Ga", "Ga", "Ga", "Ga", "Sb", "Sb", "Sb", "Sb", "Sb", "Sb", "Sb", "Ga", "Ga", "Ga", "Ga", "Sb", "Sb", "Sb", "Sb", "Ga", "Ga", "Ga", "Ga", "Sb", "Sb", "Sb", "Sb", "Ga", "Ga", "Ga", "Ga", "Sb", "Sb", "Sb", "Sb", "Ga", "Ga", "Ga", "Ga", "Sb", "Sb", "Sb", "Sb", "Ga", "Ga", "Ga", "Ga", "Sb", "Sb", "Sb", "Sb", "Ga", "Ga", "Ga", "Ga", "Sb", "Ga", "Ga", "Ga", "Sb", "Sb", "Ga", "Sb", "Ga", "Ga", "Sb", "Sb", "Sb", "Ga", "Sb", "Ga", "Sb", "Sb", "Sb", "Sb", "Zn", "Ga", "Ga", "Ga", "Ga", "Ga", "Ni", "Ni", "Ni", "Ni", "Ni", "Ni", "Ni", "Ni", "Ni", "Ni", "Ni", "Ni", "Ni", "Ni", "Ni", "Zn", "Zn", "Zn", "Zn", "Zn", "Zn", "Zn", "Zn", "Zn", "Zn", "Zn", "Zn", "Zn", "Zn", "Zn", "Ni", "Ni", "Ni", "Ni", "Ni", "Ni", "Ni", "Ni", "Ni", "Ni", "Ni", "Ni", "Ni", "Ni", "Ni", "Zn", "Zn", "Zn", "Zn", "Zn", "Zn", "Zn", "Zn", "Zn", "Zn", "Zn", "Zn", "Zn", "Zn", "Zn", "Ni", "Ni", "Ni", "Ni", "Ni", "Ni", "Ni", "Ni", "Ni", "Ni", "Ni", "Ni", "Ni", "Ni", "Ni"], "cartesian_positions_angstrom": [[-7.1, 0.006, -17.616], [-10.562, -6.523, -17.594], [-7.966, -5.726, -17.583], [-9.714, -8.99, -17.585], [-8.832, -3.243, -17.592], [-4.458, -7.32, -17.574], [-3.603, -9.782, -17.592], [-6.192, -2.438, -17.59], [-7.08, -8.17, -17.573], [-1.015, -0.8, -17.583], [-8.831, -11.462, -17.57], [-2.748, -4.047, -17.579], [-5.319, -4.874, -17.566], [-6.224, -10.598, -17.569], [-3.635, -1.607, -17.572], [-7.084, -4.088, -15.984], [-6.206, -6.527, -15.974], [-4.484, -11.415, -15.968], [-9.701, -4.889, -15.97], [-10.579, -10.658, -15.965], [-7.914, -1.638, -15.966], [-8.855, -7.381, -15.962], [-8.009, -9.803, -15.944], [-3.564, -5.68, -15.927], [-5.288, -8.94, -15.941], [-7.079, -12.24, -15.923], [-11.412, -8.139, -15.921], [-1.903, -2.386, -15.913], [-5.42, -0.821, -15.884], [-4.457, -3.225, -15.88], [-7.084, -8.158, -14.417], [-6.207, -10.532, -14.391], [-7.949, -5.754, -14.404], [-8.819, -3.264, -14.425], [-5.318, -4.924, -14.393], [-7.172, -0.045, -14.312], [-9.73, -8.991, -14.305], [-0.971, -0.797, -14.315], [-8.842, -11.405, -14.333], [-3.593, -9.781, -14.339], [-2.705, -4.006, -14.301], [-10.506, -6.517, -14.316], [-3.659, -1.553, -14.282], [-4.461, -7.33, -14.275], [-6.25, -2.528, -14.258], [-10.688, -10.626, -12.082], [-8.63, -0.1, -12.033], [-4.436, -6.212, -12.026], [-4.148, -0.221, -12.012], [-8.757, -6.145, -12.012], [-6.595, -4.35, -11.978], [-6.438, -10.777, -11.805], [-2.273, -4.597, -11.786], [-8.649, -7.647, -9.812], [-4.358, -7.652, -9.775], [-10.835, -9.167, -9.787], [-4.346, -1.511, -9.777], [-8.626, -1.516, -9.762], [-6.494, -9.186, -9.714], [-2.167, -2.992, -9.682], [-6.478, -3.039, -9.646], [-10.838, -10.711, -7.608], [-4.347, -0.001, -7.599], [-4.309, -6.139, -7.594], [-8.676, -6.145, -7.603], [-8.668, 0.017, -7.593], [-2.151, -4.594, -7.576], [-6.496, -4.639, -7.561], [-6.514, -10.736, -7.571], [-8.672, -7.665, -5.42], [-4.336, -7.665, -5.42], [-4.336, -1.533, -5.42], [-8.672, -1.533, -5.42], [-6.504, -3.066, -5.42], [-2.168, -3.066, -5.42], [-6.504, -9.198, -5.42], [-10.84, -9.198, -5.42], [-6.504, -4.599, -3.252], [-2.168, -4.599, -3.252], [-6.504, -10.731, -3.252], [-10.84, -10.731, -3.252], [-4.336, 0.0, -3.252], [0.0, 0.0, -3.252], [-4.336, -6.132, -3.252], [-8.672, -6.132, -3.252], [-4.336, -1.533, -1.084], [-8.672, -1.533, -1.084], [-4.336, -7.665, -1.084], [-8.672, -7.665, -1.084], [-6.504, -9.198, -1.084], [-10.84, -9.198, -1.084], [-2.168, -3.066, -1.084], [-6.504, -3.066, -1.084], [-6.504, -10.731, 1.084], [-10.84, -10.731, 1.084], [-2.168, -4.599, 1.084], [-6.504, -4.599, 1.084], [-4.336, -6.132, 1.084], [-8.672, -6.132, 1.084], [0.0, 0.0, 1.084], [-4.336, 0.0, 1.084], [-4.336, -7.665, 3.252], [-8.672, -7.665, 3.252], [-8.672, -1.533, 3.252], [-4.336, -1.533, 3.252], [-2.168, -3.066, 3.252], [-6.504, -3.066, 3.252], [-10.84, -9.198, 3.252], [-6.504, -9.198, 3.252], [-2.168, -4.599, 5.42], [-6.504, -4.599, 5.42], [-10.84, -10.731, 5.42], [-6.504, -10.731, 5.42], [0.0, 0.0, 5.42], [-4.336, 0.0, 5.42], [-8.672, -6.132, 5.42], [-4.336, -6.132, 5.42], [-8.658, -1.647, 7.49], [-2.233, -3.001, 7.522], [-6.477, -9.112, 7.53], [-10.856, -9.211, 7.569], [-4.297, -7.639, 7.568], [-8.704, -7.681, 7.594], [-6.462, -3.105, 7.616], [-4.367, -1.454, 7.691], [-0.031, -0.082, 9.538], [-4.289, -6.012, 9.637], [-6.399, -10.693, 9.641], [-2.131, -4.468, 9.706], [-10.949, -10.754, 9.713], [-8.739, -6.228, 9.804], [-6.553, -4.665, 9.817], [-8.672, -12.162, 9.899], [-8.712, -8.853, 11.998], [-3.952, -7.108, 12.097], [-8.902, -0.989, 12.12], [-5.407, -2.344, 12.177], [-9.707, -6.297, 12.193], [-11.497, -9.909, 12.199], [-5.648, -10.405, 12.226], [-2.102, -3.798, 12.307], [-8.211, -11.813, 12.335], [-7.162, -5.421, 12.406], [-10.668, -8.087, 13.589], [-4.618, -8.91, 13.71], [-12.485, -11.402, 13.723], [-6.347, -12.211, 13.765], [-2.857, -5.576, 13.772], [-9.796, -10.585, 13.778], [-7.238, -9.742, 13.835], [-7.169, -1.553, 13.818], [-8.018, -7.243, 13.84], [-5.524, -6.391, 13.856], [-8.944, -4.729, 13.857], [-3.756, -3.16, 13.882], [-1.168, -2.374, 13.901], [-6.298, -3.932, 13.964], [-4.667, -0.792, 14.056], [-11.559, -9.713, 15.381], [-9.83, -6.47, 15.405], [-6.322, -8.096, 15.428], [-3.717, -7.277, 15.411], [-5.466, -10.532, 15.438], [-8.989, -8.898, 15.425], [-10.74, -12.143, 15.461], [-4.582, -4.822, 15.484], [-8.076, -3.148, 15.504], [-8.068, -11.341, 15.494], [-7.23, -5.622, 15.513], [-2.863, -1.536, 15.509], [-0.268, -0.707, 15.502], [-2.02, -4.01, 15.517], [-5.498, -2.373, 15.617], [-4.595, -8.891, 17.062], [-10.697, -8.101, 17.064], [-8.096, -7.284, 17.056], [-7.214, -9.698, 17.063], [-5.461, -6.47, 17.058], [-9.834, -10.521, 17.07], [-12.412, -11.316, 17.086], [-2.876, -5.666, 17.078], [-8.961, -4.83, 17.082], [-1.145, -2.354, 17.098], [-6.334, -12.149, 17.088], [-4.62, -0.691, 17.105], [-3.737, -3.187, 17.117], [-7.223, -1.514, 17.123], [-6.357, -4.022, 17.123], [-8.089, -3.182, 18.716], [-5.479, -2.355, 18.724], [-2.881, -1.529, 18.716], [-0.273, -0.709, 18.718], [-9.821, -6.463, 18.714], [-7.218, -5.653, 18.71], [-4.614, -4.834, 18.72], [-2.013, -4.013, 18.715], [-11.548, -9.71, 18.736], [-8.954, -8.897, 18.717], [-6.343, -8.077, 18.706], [-3.743, -7.274, 18.728], [-10.69, -12.144, 18.737], [-8.077, -11.334, 18.717], [-5.479, -10.517, 18.707], [-6.359, -3.992, 20.34], [-3.743, -3.188, 20.332], [-1.148, -2.359, 20.33], [-7.215, -1.537, 20.352], [-8.082, -7.258, 20.346], [-5.484, -6.449, 20.359], [-2.877, -5.637, 20.372], [-8.942, -4.815, 20.344], [-9.806, -10.522, 20.366], [-7.21, -9.708, 20.341], [-4.615, -8.91, 20.355], [-10.678, -8.076, 20.38], [-4.622, -0.714, 20.348], [-6.337, -12.168, 20.342], [-12.434, -11.354, 20.379]]}}, {"contact_face": "(001)", "contact_strains_percent": [-1.3, -6.9], "area_angstrom2": 79.8, "formula": "Ga39Ni61Sb36Zn48", "electron_barrier_eV": 0.27, "hole_barrier_eV": 0.26, "interface_energy_J_per_m2": 0.91, "k_mesh": [4, 4, 1], "largest_force_eV_per_angstrom": 0.026, "relaxation_settled": true, "thickest_mixed_layer_angstrom": 0.3, "contact_atoms": 109, "contact_atoms_over_3.6_angstrom_from_the_semiconductors": 70, "structure_from_the_learned_potential": {"lattice_angstrom": [[4.336, 6.132, 0.0], [-8.672, 6.132, 0.0], [-0.144, -1.833, 41.396]], "species": ["Zn", "Zn", "Zn", "Zn", "Zn", "Zn", "Zn", "Zn", "Zn", "Zn", "Zn", "Zn", "Ni", "Ni", "Ni", "Ni", "Ni", "Ni", "Ni", "Ni", "Ni", "Ni", "Ni", "Ni", "Ga", "Ga", "Ga", "Ga", "Sb", "Sb", "Sb", "Ni", "Ga", "Sb", "Ga", "Sb", "Sb", "Ga", "Sb", "Sb", "Ga", "Sb", "Ga", "Ga", "Sb", "Sb", "Sb", "Ga", "Ga", "Ga", "Sb", "Sb", "Sb", "Ga", "Ga", "Ga", "Sb", "Sb", "Sb", "Ga", "Ga", "Ga", "Sb", "Sb", "Sb", "Ga", "Ga", "Ga", "Sb", "Sb", "Sb", "Ga", "Ga", "Ga", "Sb", "Sb", "Sb", "Ga", "Ga", "Ga", "Sb", "Ga", "Ga", "Ga", "Sb", "Sb", "Ga", "Sb", "Ga", "Sb", "Sb", "Ga", "Sb", "Sb", "Ga", "Ga", "Ga", "Sb", "Ga", "Ga", "Ni", "Ni", "Ni", "Ni", "Ni", "Ni", "Ni", "Ni", "Ni", "Ni", "Ni", "Ni", "Zn", "Zn", "Zn", "Zn", "Zn", "Zn", "Zn", "Zn", "Zn", "Zn", "Zn", "Zn", "Ni", "Ni", "Ni", "Ni", "Ni", "Ni", "Ni", "Ni", "Ni", "Ni", "Ni", "Ni", "Zn", "Zn", "Zn", "Zn", "Zn", "Zn", "Zn", "Zn", "Zn", "Zn", "Zn", "Zn", "Ni", "Ni", "Ni", "Ni", "Ni", "Ni", "Ni", "Ni", "Ni", "Ni", "Ni", "Ni", "Zn", "Zn", "Zn", "Zn", "Zn", "Zn", "Zn", "Zn", "Zn", "Zn", "Zn", "Zn", "Ni", "Ni", "Ni", "Ni", "Ni", "Ni", "Ni", "Ni", "Ni", "Ni", "Ni", "Ni"], "cartesian_positions_angstrom": [[-6.923, 7.41, -15.584], [-4.782, 10.484, -15.57], [0.981, 6.386, -15.558], [-1.148, 3.337, -15.554], [1.389, 3.822, -15.563], [-0.776, 0.755, -15.562], [-4.041, 5.37, -15.514], [-3.704, 2.817, -15.516], [-6.58, 4.852, -15.51], [-1.872, 8.404, -15.492], [-4.411, 7.925, -15.499], [-1.528, 5.883, -15.469], [-2.211, 1.784, -13.939], [-3.394, 9.492, -13.848], [-5.508, 6.404, -13.837], [0.337, 2.282, -13.855], [2.429, 5.358, -13.852], [-8.032, 5.896, -13.828], [-5.127, 3.835, -13.809], [-0.029, 4.801, -13.813], [-2.611, 4.31, -13.759], [-5.866, 8.966, -13.77], [-3.023, 6.892, -13.684], [-0.358, 7.376, -13.654], [-4.799, 10.569, -12.267], [-1.161, 3.061, -12.256], [-4.214, 5.329, -12.216], [-1.471, 5.766, -12.166], [-1.967, 8.584, -12.086], [-6.91, 7.366, -12.02], [1.418, 6.624, -11.939], [1.301, 3.874, -11.92], [-2.233, 2.845, -9.905], [-0.217, 4.679, -9.878], [-6.5, 9.205, -9.84], [-4.245, 4.605, -9.672], [-4.325, 10.737, -9.66], [-2.124, 9.341, -9.542], [-6.533, 7.702, -7.637], [2.174, 7.666, -7.608], [0.046, 6.122, -7.598], [-2.129, 7.636, -7.561], [-4.333, 6.188, -7.557], [-0.005, 0.046, -7.537], [-4.336, 4.599, -5.42], [-4.336, 10.731, -5.42], [0.0, 4.599, -5.42], [-2.168, 9.198, -5.42], [-6.504, 9.198, -5.42], [-2.168, 3.066, -5.42], [-2.168, 7.665, -3.252], [-6.504, 7.665, -3.252], [-2.168, 1.533, -3.252], [-4.336, 6.132, -3.252], [-4.336, 12.264, -3.252], [0.0, 6.132, -3.252], [-4.336, 4.599, -1.084], [-4.336, 10.731, -1.084], [0.0, 4.599, -1.084], [-2.168, 9.198, -1.084], [-6.504, 9.198, -1.084], [-2.168, 3.066, -1.084], [-2.168, 7.665, 1.084], [-6.504, 7.665, 1.084], [-2.168, 1.533, 1.084], [-4.336, 6.132, 1.084], [4.336, 6.132, 1.084], [0.0, 6.132, 1.084], [-4.336, 4.599, 3.252], [-4.336, 10.731, 3.252], [0.0, 4.599, 3.252], [-2.168, 9.198, 3.252], [-6.504, 9.198, 3.252], [-2.168, 3.066, 3.252], [-2.168, 7.665, 5.42], [-6.504, 7.665, 5.42], [-2.168, 1.533, 5.42], [-4.336, 6.132, 5.42], [4.336, 6.132, 5.42], [0.0, 6.132, 5.42], [-4.331, 10.575, 7.48], [2.068, 3.102, 7.543], [-2.15, 3.129, 7.571], [-2.094, 9.168, 7.611], [-0.03, 4.679, 7.643], [-4.321, 4.65, 7.654], [-4.37, 12.133, 9.53], [2.235, 7.6, 9.65], [-4.334, 6.393, 9.678], [-6.653, 7.67, 9.686], [-2.063, 7.772, 9.87], [0.108, 5.996, 9.984], [-4.842, 10.948, 11.983], [-1.968, 4.322, 12.079], [0.884, 4.671, 12.089], [-1.336, 1.546, 12.23], [-7.214, 8.068, 12.267], [-4.633, 5.976, 12.31], [-2.33, 8.998, 12.344], [0.262, 7.284, 12.434], [-0.191, 3.087, 13.66], [0.19, 0.444, 13.742], [2.37, 3.564, 13.76], [1.974, 6.094, 13.764], [-2.786, 2.583, 13.872], [-0.628, 5.602, 13.906], [-5.667, 4.479, 13.969], [-3.47, 7.589, 13.967], [-3.74, 10.093, 13.956], [-5.99, 7.109, 13.998], [-1.012, 8.169, 14.088], [-3.137, 5.085, 14.093], [-1.278, 1.486, 15.537], [0.897, 4.556, 15.551], [1.186, 2.043, 15.559], [3.397, 5.081, 15.582], [-7.115, 5.596, 15.625], [-4.947, 8.667, 15.626], [0.553, 7.09, 15.618], [-1.606, 4.01, 15.644], [-4.191, 3.525, 15.695], [-2.021, 6.598, 15.698], [-4.586, 6.096, 15.741], [-2.422, 9.163, 15.76], [0.12, 0.489, 17.32], [2.289, 3.553, 17.328], [-0.191, 3.009, 17.325], [-2.702, 2.477, 17.32], [1.977, 6.076, 17.316], [-0.529, 5.552, 17.322], [-3.087, 5.049, 17.333], [-5.662, 4.569, 17.366], [-0.914, 8.113, 17.343], [-3.498, 7.631, 17.367], [-6.054, 7.149, 17.322], [-3.882, 10.212, 17.351], [-7.106, 5.597, 19.048], [-4.94, 8.659, 19.049], [1.219, 2.009, 19.066], [-1.293, 1.487, 19.058], [3.382, 5.08, 19.068], [0.874, 4.554, 19.059], [-1.645, 4.034, 19.034], [-4.176, 3.525, 19.022], [0.528, 7.098, 19.037], [-2.011, 6.588, 19.022], [-4.567, 6.095, 19.028], [-2.394, 9.159, 19.031], [0.14, 0.471, 20.777], [2.309, 3.535, 20.777], [-0.222, 3.026, 20.766], [-2.748, 2.511, 20.75], [1.945, 6.093, 20.772], [-0.58, 5.579, 20.749], [-3.106, 5.063, 20.726], [-5.633, 4.551, 20.728], [-0.935, 8.128, 20.726], [-3.467, 7.617, 20.726], [-5.997, 7.109, 20.759], [-3.83, 10.174, 20.755], [-7.068, 5.568, 22.454], [-4.898, 8.633, 22.46], [1.226, 2.004, 22.468], [-1.313, 1.498, 22.472], [3.396, 5.068, 22.469], [0.854, 4.566, 22.47], [-1.676, 4.054, 22.456], [-4.193, 3.533, 22.45], [0.492, 7.12, 22.467], [-2.028, 6.602, 22.448], [-4.536, 6.078, 22.45], [-2.371, 9.143, 22.447], [0.148, 0.466, 24.15], [2.308, 3.535, 24.151], [-0.237, 3.034, 24.167], [-2.757, 2.525, 24.173], [1.939, 6.096, 24.171], [-0.601, 5.583, 24.167], [-3.104, 5.062, 24.184], [-5.619, 4.543, 24.164], [-0.946, 8.13, 24.183], [-3.45, 7.604, 24.183], [-5.978, 7.098, 24.141], [-3.812, 10.163, 24.142]]}, "structure_relaxed_in_r2scan": {"lattice_angstrom": [[4.336, 6.132, 0.0], [-8.672, 6.132, 0.0], [-0.146, -1.838, 41.406]], "species": ["Zn", "Zn", "Zn", "Zn", "Zn", "Zn", "Zn", "Zn", "Zn", "Zn", "Zn", "Zn", "Ni", "Ni", "Ni", "Ni", "Ni", "Ni", "Ni", "Ni", "Ni", "Ni", "Ni", "Ni", "Ga", "Ga", "Ga", "Ga", "Sb", "Sb", "Sb", "Ni", "Ga", "Sb", "Ga", "Sb", "Sb", "Ga", "Sb", "Sb", "Ga", "Sb", "Ga", "Ga", "Sb", "Sb", "Sb", "Ga", "Ga", "Ga", "Sb", "Sb", "Sb", "Ga", "Ga", "Ga", "Sb", "Sb", "Sb", "Ga", "Ga", "Ga", "Sb", "Sb", "Sb", "Ga", "Ga", "Ga", "Sb", "Sb", "Sb", "Ga", "Ga", "Ga", "Sb", "Sb", "Sb", "Ga", "Ga", "Ga", "Sb", "Ga", "Ga", "Ga", "Sb", "Sb", "Ga", "Sb", "Ga", "Sb", "Sb", "Ga", "Sb", "Sb", "Ga", "Ga", "Ga", "Sb", "Ga", "Ga", "Ni", "Ni", "Ni", "Ni", "Ni", "Ni", "Ni", "Ni", "Ni", "Ni", "Ni", "Ni", "Zn", "Zn", "Zn", "Zn", "Zn", "Zn", "Zn", "Zn", "Zn", "Zn", "Zn", "Zn", "Ni", "Ni", "Ni", "Ni", "Ni", "Ni", "Ni", "Ni", "Ni", "Ni", "Ni", "Ni", "Zn", "Zn", "Zn", "Zn", "Zn", "Zn", "Zn", "Zn", "Zn", "Zn", "Zn", "Zn", "Ni", "Ni", "Ni", "Ni", "Ni", "Ni", "Ni", "Ni", "Ni", "Ni", "Ni", "Ni", "Zn", "Zn", "Zn", "Zn", "Zn", "Zn", "Zn", "Zn", "Zn", "Zn", "Zn", "Zn", "Ni", "Ni", "Ni", "Ni", "Ni", "Ni", "Ni", "Ni", "Ni", "Ni", "Ni", "Ni"], "cartesian_positions_angstrom": [[-6.919, 7.42, -15.577], [-4.779, 10.496, -15.595], [0.981, 6.386, -15.545], [-1.151, 3.351, -15.566], [1.384, 3.83, -15.569], [-0.774, 0.76, -15.577], [-4.037, 5.375, -15.521], [-3.71, 2.82, -15.519], [-6.58, 4.864, -15.516], [-1.877, 8.408, -15.484], [-4.416, 7.93, -15.494], [-1.522, 5.892, -15.452], [-2.201, 1.79, -13.952], [-3.406, 9.519, -13.852], [-5.504, 6.402, -13.828], [0.32, 2.295, -13.86], [2.446, 5.358, -13.85], [-8.035, 5.915, -13.828], [-5.13, 3.849, -13.807], [-0.02, 4.786, -13.785], [-2.618, 4.305, -13.756], [-5.866, 8.995, -13.765], [-3.034, 6.905, -13.674], [-0.365, 7.396, -13.654], [-4.782, 10.604, -12.251], [-1.189, 3.046, -12.249], [-4.216, 5.328, -12.202], [-1.486, 5.772, -12.186], [-1.981, 8.607, -12.115], [-6.904, 7.386, -12.053], [1.385, 6.597, -11.969], [1.304, 3.831, -11.909], [-2.207, 2.859, -9.908], [-0.208, 4.707, -9.86], [-6.555, 9.209, -9.786], [-4.259, 4.579, -9.666], [-4.34, 10.684, -9.643], [-2.126, 9.293, -9.529], [-6.534, 7.68, -7.616], [2.191, 7.685, -7.604], [0.077, 6.122, -7.587], [-2.121, 7.612, -7.536], [-4.33, 6.168, -7.563], [-0.013, 0.034, -7.537], [-4.336, 4.599, -5.42], [-4.336, 10.731, -5.42], [0.0, 4.599, -5.42], [-2.168, 9.198, -5.42], [-6.504, 9.198, -5.42], [-2.168, 3.066, -5.42], [-2.168, 7.665, -3.252], [-6.504, 7.665, -3.252], [-2.168, 1.533, -3.252], [-4.336, 6.132, -3.252], [-4.336, 12.264, -3.252], [0.0, 6.132, -3.252], [-4.336, 4.599, -1.084], [-4.336, 10.731, -1.084], [0.0, 4.599, -1.084], [-2.168, 9.198, -1.084], [-6.504, 9.198, -1.084], [-2.168, 3.066, -1.084], [-2.168, 7.665, 1.084], [-6.504, 7.665, 1.084], [-2.168, 1.533, 1.084], [-4.336, 6.132, 1.084], [4.336, 6.132, 1.084], [0.0, 6.132, 1.084], [-4.336, 4.599, 3.252], [-4.336, 10.731, 3.252], [0.0, 4.599, 3.252], [-2.168, 9.198, 3.252], [-6.504, 9.198, 3.252], [-2.168, 3.066, 3.252], [-2.168, 7.665, 5.42], [-6.504, 7.665, 5.42], [-2.168, 1.533, 5.42], [-4.336, 6.132, 5.42], [4.336, 6.132, 5.42], [0.0, 6.132, 5.42], [-4.329, 10.548, 7.454], [2.059, 3.086, 7.547], [-2.141, 3.125, 7.56], [-2.084, 9.156, 7.607], [-0.025, 4.687, 7.623], [-4.315, 4.645, 7.637], [-4.368, 12.103, 9.502], [2.258, 7.598, 9.627], [-4.315, 6.373, 9.676], [-6.653, 7.636, 9.667], [-2.046, 7.773, 9.874], [0.131, 5.995, 9.969], [-4.888, 10.994, 12.001], [-1.969, 4.31, 12.103], [0.859, 4.695, 12.097], [-1.358, 1.555, 12.228], [-7.211, 8.086, 12.239], [-4.623, 6.003, 12.32], [-2.315, 8.981, 12.332], [0.287, 7.274, 12.502], [-0.196, 3.092, 13.66], [0.194, 0.472, 13.739], [2.356, 3.574, 13.751], [1.995, 6.092, 13.776], [-2.775, 2.596, 13.897], [-0.635, 5.596, 13.935], [-5.665, 4.482, 13.938], [-3.472, 7.595, 13.955], [-3.739, 10.089, 13.917], [-5.998, 7.133, 13.982], [-1.02, 8.174, 14.103], [-3.136, 5.099, 14.091], [-1.273, 1.488, 15.548], [0.905, 4.558, 15.56], [1.186, 2.049, 15.566], [3.41, 5.079, 15.571], [-7.114, 5.599, 15.614], [-4.949, 8.677, 15.624], [0.557, 7.097, 15.632], [-1.607, 4.012, 15.652], [-4.194, 3.538, 15.704], [-2.029, 6.604, 15.712], [-4.598, 6.104, 15.741], [-2.434, 9.177, 15.763], [0.127, 0.486, 17.326], [2.295, 3.552, 17.339], [-0.188, 3.014, 17.334], [-2.708, 2.482, 17.33], [1.987, 6.074, 17.32], [-0.53, 5.565, 17.326], [-3.088, 5.055, 17.338], [-5.671, 4.577, 17.365], [-0.918, 8.122, 17.344], [-3.504, 7.642, 17.367], [-6.062, 7.159, 17.327], [-3.891, 10.224, 17.362], [-7.102, 5.596, 19.061], [-4.935, 8.66, 19.062], [1.218, 2.01, 19.072], [-1.294, 1.489, 19.056], [3.383, 5.082, 19.084], [0.875, 4.557, 19.062], [-1.65, 4.041, 19.034], [-4.184, 3.533, 19.028], [0.526, 7.103, 19.036], [-2.018, 6.598, 19.027], [-4.568, 6.096, 19.025], [-2.396, 9.165, 19.033], [0.139, 0.478, 20.778], [2.308, 3.537, 20.779], [-0.229, 3.032, 20.765], [-2.746, 2.521, 20.749], [1.937, 6.102, 20.772], [-0.589, 5.581, 20.745], [-3.105, 5.07, 20.73], [-5.629, 4.556, 20.739], [-0.934, 8.13, 20.728], [-3.468, 7.617, 20.736], [-5.994, 7.112, 20.76], [-3.831, 10.176, 20.762], [-7.07, 5.572, 22.455], [-4.901, 8.636, 22.474], [1.226, 2.006, 22.468], [-1.315, 1.499, 22.471], [3.393, 5.07, 22.467], [0.847, 4.573, 22.46], [-1.68, 4.059, 22.463], [-4.194, 3.534, 22.454], [0.486, 7.127, 22.465], [-2.025, 6.6, 22.456], [-4.536, 6.08, 22.452], [-2.37, 9.143, 22.44], [0.145, 0.47, 24.157], [2.294, 3.545, 24.154], [-0.239, 3.043, 24.163], [-2.757, 2.528, 24.179], [1.929, 6.099, 24.17], [-0.598, 5.584, 24.181], [-3.107, 5.065, 24.198], [-5.623, 4.543, 24.17], [-0.954, 8.134, 24.191], [-3.444, 7.602, 24.19], [-5.981, 7.097, 24.151], [-3.803, 10.17, 24.139]]}}], "notes_on_the_results": {"notes": ["at electron barriers under 0.20 eV the Fermi level is inside r²SCAN's own conduction band, whose electrons may hold the barrier up", "in 1 of its 4 cells the two crystals have mixed, so the interface isn't abrupt: the barrier there is that of the mixed layer found, and not of the contact's own crystal and face, and the interface energy includes the heat of that reaction, as far as this thin cell and short search let it go", "the search could add or remove atoms at the chemical potentials given, as if from a reservoir, and the interface energy includes what that gained; had the two crystals been their only source, with pure elements left over, the same cells would give 1.05 J/m², or less if those elements reacted in turn", "the calculated gap is 0.2 to 0.4 eV narrower than the measured one"]}, "run_times": ["structure search with the learned potential PET-MAD, 8 runs (166 to 244 atoms): 778 to 1,513 s each on 16 vCPUs (AMD EPYC, Intel Xeon).", "r²SCAN relaxation in our DFT code, 2 runs (166 to 184 atoms): 282 to 368 s each on 16 vCPUs (AMD EPYC, Intel Xeon).", "r²SCAN single point in our DFT code (166 atoms): 194 s on 60 vCPUs (AMD EPYC).", "r²SCAN relaxation in our DFT code, 2 runs (218 to 239 atoms): 231 to 291 s each on 60 vCPUs (AMD EPYC).", "r²SCAN single point in our DFT code, 3 runs (184 to 239 atoms): 232 to 299 s each on 60 vCPUs (AMD EPYC)."]}